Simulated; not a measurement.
{"formula": "Ba6GaBr5", "space_group": "C2/m", "property": "electric field gradients and quadrupole couplings", "method": {"name": "r²SCAN+rVV10", "program": "dft", "known_error": "In our tests on 74 crystals, 83 quadrupole couplings of various elements lay typically 10% from the measured ones, and within 25% four times in five, though small ones can be far off."}, "notes": ["The gradients are for atoms at rest. Vzz is the tensor's principal value of largest size. A coupling is the size of eQVzz/h, for the isotope's tabulated quadrupole moment Q (Stone, IAEA, INDC(NDS)-0833, 2021). A site's number counts its element's sites in the structure's order."], "caution": "Some of these results are doubtful; see the notes after them.", "structure": {"cell": {"a": 8.219, "b": 14.123, "c": 8.149, "beta": 109.21}, "sites": [["Ba", "4i", 0.2392, 0, 0.7554], ["Ba", "8j", 0.2406, 0.1609, 0.2405], ["Ga", "2a", 0, 0, 0], ["Br", "2d", 0, 0.5, 0.5], ["Br", "4g", 0, 0.3349, 0], ["Br", "4h", 0, 0.1707, 0.5]], "relaxed_in": "r²SCAN+rVV10", "starting_structure": "a calculated one from the Alexandria database"}, "values": {"sites": {"Ba1": {"Vzz_1e21_V_per_m2": -7.89, "asymmetry": 0.08, "isotope": "137Ba", "quadrupole_coupling_size_MHz": 45.0, "highest_NQR_line_MHz": 22.5}, "Ba2": {"Vzz_1e21_V_per_m2": -8.08, "asymmetry": 0.06, "isotope": "137Ba", "quadrupole_coupling_size_MHz": 46.1, "highest_NQR_line_MHz": 23.1}, "Ga": {"Vzz_1e21_V_per_m2": null}, "Br1": {"Vzz_1e21_V_per_m2": -2.87, "asymmetry": 0.24, "Vzz_axis": "at 43° to its shortest bond (to Ba)", "isotope": "79Br", "quadrupole_coupling_size_MHz": 21.4, "highest_NQR_line_MHz": 10.8}, "Br2": {"Vzz_1e21_V_per_m2": 2.09, "asymmetry": 0.04, "Vzz_axis": "at 60° to its shortest bond (to Ba)", "isotope": "79Br", "quadrupole_coupling_size_MHz": 15.6, "highest_NQR_line_MHz": 7.79}, "Br3": {"Vzz_1e21_V_per_m2": -1.93, "asymmetry": 0.53, "Vzz_axis": "along c", "isotope": "79Br", "quadrupole_coupling_size_MHz": 14.4, "highest_NQR_line_MHz": 7.53}}}, "ground_state": {"method": "r²SCAN+rVV10", "program": "dft", "energy_above_hull_meV_per_atom": 6, "magnetic_order": "none"}, "notes_on_the_results": {"notes": ["In 10²¹ V/m², Vzz comes out as −0.15 (asymmetry 0.77) at Ga. That isn't given as a value, since it changes much with the k-points.", "By Löwdin's projections, Br1's p orbital along the axis of Vzz holds 1.78 electrons, and the two across it 1.78 each on average; Br2's p orbital along the axis of Vzz holds 1.78 electrons, and the two across it 1.78 each on average; Br3's p orbital along the axis of Vzz holds 1.78 electrons, and the two across it 1.78 each on average. These counts move charge from anions to cations, so they compare only between sites with like neighbours, and to about 0.03 electron. In our tests an imbalance of under 0.2 electron followed the gradient poorly.", "At Ba1 and Ba2, a coarser mesh of k-points may change the gradient by up to a quarter, or by 0.04 × 10²¹ V/m² where it is small."]}, "run_times": {"this_property": ["r²SCAN+rVV10 single point with electric field gradients, 2 runs (12 atoms): 21 s (6×6×6 k-mesh) and 54 s (8×8×8 k-mesh) on 16 vCPUs (Intel Xeon).", "r²SCAN+rVV10 single point (12 atoms, 6×6×6 k-mesh): 44 s on 16 vCPUs (Intel Xeon).", "Together these used 32 vCPU-minutes."]}}